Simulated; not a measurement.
{"formula": "CuFeSe2", "space_group": "P-42m", "property": "relaxed structure and ground state", "method": {"name": "rev-vdW-DF2", "program": "VASP 6.6.1", "in_general": "The crystal is relaxed with density functional theory in VASP, a plane-wave PAW code, using rev-vdW-DF2, a nonlocal van der Waals functional, with spin. DFT starts from a learned potential's guess (PET-MAD or PET-OMat) where that lies near the starting structure, and from the starting structure too where the guess goes far. A few collinear magnetic orders are tried wherever a moment survives, and the relaxation keeps the starting symmetry unless such an order lowers it. All this is at 0 K, for perfectly ordered crystals, without zero-point energy, spin–orbit coupling or a Hubbard U. VASP gives the energies, forces and stresses, and our own optimiser moves the atoms and the cell, with the stress corrected for the finite cutoff.", "caveats": ["This functional's exchange is a GGA's, which makes a magnetic insulator's gap far too narrow, or closes it. In our test rev-vdW-DF2 gave NiCl₂ 1.0 eV, where HSE06 gave 4.2.", "X-rays barely tell Cu from Fe. Here Fe is on two sites in equal numbers, as Mössbauer spectra show. The structure was published in P-42c, but lies within 0.1 Å of one in P-42m with half the cell."]}, "notes": ["This functional's exchange is a GGA's, which makes a magnetic insulator's gap far too narrow, or closes it. In our test rev-vdW-DF2 gave NiCl₂ 1.0 eV, where HSE06 gave 4.2."], "structure": {"cell": {"a": 5.482, "c": 5.438}, "sites": [["Cu", "2e", 0.5, 0, 0], ["Fe", "1a", 0, 0, 0], ["Fe", "1c", 0, 0, 0.5], ["Se", "4n", 0.2507, 0.2507, 0.2637]], "relaxed_in": "rev-vdW-DF2", "starting_structure": "a guess, made by exchanging Cu and Fe in an entry of the Crystallography Open Database", "before_relaxation": {"space_group": "P-42c", "cell": {"a": 5.53, "c": 11.049}, "sites": [["Fe", "2a", 0, 0, 0.25], ["Fe", "2e", 0, 0, 0], ["Cu", "4m", 0, 0.5, 0.0001], ["Se", "8n", 0.2487, 0.2597, 0.1254]]}}, "values": {"volume_Å3_per_atom": 20.43, "density_g_per_cm3": 5.64, "formation_energy_eV_per_atom": -0.253, "band_gap_eV": 0.21, "least_direct_gap_eV": 0.5, "magnetic_order": "antiferromagnetic", "net_spin_moment_μB_per_formula_unit": 0.0, "largest_atomic_spin_moment_μB": 2.66}, "notes_on_the_results": {"notes": ["Relaxed CuFeSe₂: space group P-42m, 8 atoms in the primitive cell, 20.43 Å³ per atom, 5.64 g/cm³", "The crystal began in space group P-42c with 16 atoms in the primitive cell, and ended within 0.03 Å of this higher symmetry.", "Neighbours: Cu has 4 Se at 2.41 Å and 2 Fe at 2.74 Å [CuSe₄ tetrahedron]. Fe1 has 4 Se at 2.42 Å, 2 Fe at 2.72 Å and 4 Cu at 2.74 Å [FeSe₄ tetrahedron]. Fe2 has 4 Se at 2.33 Å and 2 Fe at 2.72 Å [FeSe₄ tetrahedron]. Se has 2 Fe at 2.33 and 2.42 Å and 2 Cu at 2.41 Å. The shortest Cu–Cu distance is 3.88 Å.", "DFT ends in this structure both from the starting structure and from a learned potential's guess.", "Formation energy: −0.253 eV per atom, from fcc Cu (space group Fm-3m), ferromagnetic bcc Fe (space group Im-3m) and trigonal Se (space group P3_121).", "Magnetism: antiferromagnetic, with no net moment. Spins are opposed in all of the Fe1–Fe2 pairs at 2.72 Å. The spins form alternating (112) layers, 2.2 Å apart. The moments within atomic spheres, whose radii are about 0.4 of each atom's shortest bond and so grow with it, are Fe2 ±2.62, Fe1 ±2.66 μB.", "This is the lowest state found from 24 collinear starts. On one structure close to the final one, rougher runs with fewer k-points give the states these energies in meV per Fe, by the share of pairs that are opposed: this order (all of Fe1–Fe2 at 2.72 Å, none of Fe2–Fe2 at 5.44 Å and all at 5.48 Å), −331; all of Fe1–Fe2 at 2.72 Å, none of Fe2–Fe2 at 5.44 Å and none at 5.48 Å, −317; half of Fe1–Fe2 at 2.72 Å, all of Fe2–Fe2 at 5.44 Å and all at 5.48 Å, −123; parallel, 0. With each relaxed and with the full k-points, this state lies 327 meV per Fe below parallel spins. The list leaves out further states, from −107 up.", "Band gap (rev-vdW-DF2): 0.21 eV, indirect. The least direct gap is 0.50 eV. That is in the zone of the magnetic cell, which is twice as large as the crystal's primitive cell and folds its bands."]}, "run_times": {"this_calculation": ["The learned potential PET-OMat, first guess at the structure, which DFT may not use (16 atoms): 8 s on 4 vCPUs (Intel Xeon).", "VASP, rev-vdW-DF2 single point, 57 runs: from 49 s (16 atoms, 72 k-points, light settings) to 1.9 h (32 atoms, 36 k-points, spin-polarised, light settings) on 32 vCPUs, summing to 9.7 h.", "The learned potential PET-OMat, finite-difference Hessian to precondition DFT's relaxation, 23 runs: from 7 s to 16 s (both of those: 16 atoms) on 4 vCPUs, summing to 4.1 min.", "VASP, rev-vdW-DF2 relaxation, 23 runs: from 6.0 min (16 atoms, 144 k-points, 4 steps) to 4.1 h (32 atoms, 36 k-points, spin-polarised, 9 steps) on 32 vCPUs, summing to 15 h.", "VASP, rev-vdW-DF2 single point with band energies (16 atoms, 72 k-points, bands at 86 k-points, spin-polarised): 10 min on 32 vCPUs (AMD EPYC).", "Together these used 801 vCPU-hours."]}}